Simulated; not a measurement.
{"formula": "Na3VF6", "space_group": "P2_1/c", "property": "effective masses", "method": {"name": "r²SCAN+U without spin–orbit coupling or phonons, as the bare bands' conductivity masses, averaged over each edge's carriers at 300 K", "program": "The DFT code and BoltzTraP2 26.3.1"}, "notes": ["A carrier's mass is the harmonic mean over directions.", "The distance to the next band is the least at one k-point, among the states within 0.1 eV of the edge.", "A density-of-states mass is that of one band with both spins which would hold as many carriers.", "The moments are held in their order, which a real crystal may have lost at 300 K. Another order, even of nearly the same energy, can halve or double a heavy mass.", "Values are capped at 50 mₑ. A heavier mass is only rough, and the interpolation's noise can make it far too light.", "These masses can depend strongly on the U, and with the same U two codes differed by a quarter in one of our tests. Real carriers in such a crystal may hop as small polarons, which are left out.", "Coordinates of k are in the reciprocal axes of the conventional cell.", "The remaining notes are on the crystal's structure and ground state.", "In our tests on five chlorides and bromides, the gap in r²SCAN with a U was up to 1.5 eV too narrow. We have tested no fluoride, whose gap may be several eV too narrow.", "r²SCAN+U can choose the wrong magnetic order, or give one to a crystal that really has none."], "caution": "Some of these results are doubtful; see the notes after them.", "values": {"electron_mass_mₑ": "over 50", "electron_masses_by_direction_mₑ": {"along a": "over 50", "normal to the ab plane": "over 50", "along b": "over 50"}, "electron_density_of_states_mass_mₑ": 34, "effective_density_of_conduction_states_at_300_K_per_cm3": 5.1e+21, "conduction_bottom_at": "zone-boundary point k = (0.5, 0.5, 0)", "distance_to_the_next_conduction_band_of_its_spin_eV": 0.0, "distance_to_the_conduction_bottom_of_the_other_spin_eV": 1.23, "hole_mass_mₑ": "over 50", "hole_masses_by_direction_mₑ": {"at 22° from the normal to the bc plane": 41, "along b": "over 50", "at 2° from [10−1]": "over 50"}, "hole_density_of_states_mass_mₑ": 24, "effective_density_of_valence_states_at_300_K_per_cm3": 2.9e+21, "valence_top_at": "zone-boundary point k = (0.5, 0.5, −0.5)", "distance_to_the_next_valence_band_of_its_spin_eV": 0.0, "distance_to_the_valence_top_of_the_other_spin_eV": "over 3"}, "structure": {"cell": {"a": 5.454, "b": 5.729, "c": 9.534, "beta": 124.1}, "sites": [["Na", "2a", 0, 0, 0], ["Na", "4e", 0.2225, 0.0635, 0.7443], ["V", "2d", 0.5, 0, 0.5], ["F", "4e", 0.1553, 0.18, 0.4443], ["F", "4e", 0.2563, 0.7199, 0.4257], ["F", "4e", 0.3956, 0.0584, 0.2711]], "relaxed_in": "r²SCAN+U (U = 1 eV on V)", "starting_structure": "a calculated one from the Materials Project"}, "ground_state": {"method": "r²SCAN+U", "program": "dft", "energy_above_hull_meV_per_atom": 0, "magnetic_order": "ferromagnetic", "kind_of_order_is_decided_in_this_method": false}, "notes_on_the_results": {"notes": ["The conduction band comes within 0.02 eV of its bottom at the zone-boundary point k = (0.5, 0.5, −0.5) too.", "Electrons, whose edge lies at the zone-boundary point k = (0.5, 0.5, 0): 160 mₑ along a, 570 normal to the ab plane and 690 along b, with a harmonic mean of 320. Their band comes within 0.02 eV of that edge at the zone-boundary point k = (0.5, 0.5, −0.5), where the gap counts as direct. Their density-of-states mass, that of one band with both spins which would hold as many carriers as all their valleys do, is 34.4 mₑ. Two bands of one spin meet at the edge. The other spin's edge lies about 1.23 eV higher.", "Holes, whose edge lies at the zone-boundary point k = (0.5, 0.5, −0.5): 41.0 mₑ at 22° from the normal to the bc plane, 53 along b and 140 at 2° from [10−1], with a harmonic mean of 59. Their density-of-states mass, that of one band with both spins which would hold as many carriers as all their valleys do, is 24.0 mₑ. Two bands of one spin meet at the edge. The other spin's edge lies about 3.57 eV lower.", "The gap of these bands, 1.90 eV, is well under HSE06's, 3.72, but HSE06 can overstate the gaps of such compounds, so either may be the nearer.", "The interpolation failed our checks on a uniform k-mesh of 216 points, so these masses are from one of 540, with any finer points near the band edges.", "The remaining notes are on the crystal's structure and ground state.", "The magnetic order is undecided, since the lowest states are too close to rank with confidence."], "on_the_method": {"known_error": "We have no test on magnets or on bands as narrow as its electrons' and holes', whose masses depend strongly on the functional and the U, and whose real carriers often hop as small polarons."}}, "run_times": {"this_property": ["r²SCAN+U single point with band energies, 10 runs (20 atoms, 160 k-points, spin-polarised): from 14 s (bands at 19 k-points) to 57 s (bands at 537 k-points) on 16 vCPUs (AMD EPYC), summing to 5.9 min.", "BoltzTraP2, band interpolation and Boltzmann transport, 2 runs (20 atoms, 6 bands): 5 s (119 irreducible k-points) and 13 s (684 irreducible k-points) on 4 vCPUs (AMD EPYC).", "Together these used 95 vCPU-minutes."]}}